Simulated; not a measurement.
{"formula": "C2H7FeO8P", "space_group": "P2_1/c", "property": "band gap", "method": {"name": "HSE06, without phonons or spin–orbit coupling", "program": "dft", "known_error": "In our tests on 44 magnetic insulators of 3d metals, HSE06 missed the measured gap, mostly an edge of absorption, by 0.7 eV on average, and was usually too wide."}, "notes": ["Excitations within a partly filled d shell can absorb light far below this gap.", "Coordinates of k are in the reciprocal axes of the conventional cell.", "The remaining notes are on the crystal's structure and ground state.", "r²SCAN+U+rVV10 can choose the wrong magnetic order, or give one to a crystal that really has none."], "caution": "The crystal's structure or ground state is in some doubt; see the notes after the results.", "values": {"band_gap_eV": 4.07, "gap_type": "direct", "valence_top_at": "zone-boundary point k = (0.5, 0.5, 0)", "conduction_bottom_at": "zone-boundary point k = (0.5, 0.5, 0)", "least_direct_gap_eV": 4.07, "sizes_of_the_largest_moments_within_atomic_spheres_μB": {"Fe": 3.49}}, "structure": {"cell": {"a": 5.64, "b": 15.36, "c": 7.762, "beta": 108.24}, "sites": [["Fe", "4e", 0.2344, 0.1335, 0.4798], ["H", "4e", 0.0126, 0.7253, 0.7552], ["H", "4e", 0.0389, 0.5693, 0.8283], ["H", "4e", 0.2165, 0.6304, 0.9756], ["H", "4e", 0.2114, 0.6951, 0.497], ["H", "4e", 0.273, 0.072, 0.9967], ["H", "4e", 0.4604, 0.5191, 0.1495], ["H", "4e", 0.4457, 0.5569, 0.714], ["C", "4e", 0.1381, 0.5726, 0.3588], ["C", "4e", 0.2045, 0.6685, 0.3647], ["P", "4e", 0.4856, 0.1818, 0.1658], ["O", "4e", 0.0207, 0.0427, 0.2819], ["O", "4e", 0.028, 0.7138, 0.2195], ["O", "4e", 0.0482, 0.6271, 0.8865], ["O", "4e", 0.2577, 0.5284, 0.4935], ["O", "4e", 0.2836, 0.1382, 0.0027], ["O", "4e", 0.437, 0.2227, 0.6692], ["O", "4e", 0.4555, 0.0441, 0.6605], ["O", "4e", 0.4947, 0.6342, 0.1563]], "relaxed_in": "r²SCAN+U+rVV10 (U = 2.5 eV on Fe)", "starting_structure": "a measured one from the Crystallography Open Database"}, "ground_state": {"method": "r²SCAN+U+rVV10", "program": "dft", "energy_above_hull_meV_per_atom": 92, "band_gap_eV": 3.43, "magnetic_order": "ferrimagnetic", "kind_of_order_is_decided_in_this_method": false}, "notes_on_the_results": {"notes": ["Both edges belong to the minority spin.", "The remaining notes are on the crystal's structure and ground state.", "The magnetic order is undecided, since the lowest states are too close to rank with confidence."]}, "run_times": {"this_property": ["HSE06 single point with band energies (76 atoms, 10 k-points, bands at 3 k-points, spin-polarised): 11 min on 32 vCPUs (AMD EPYC)."]}}